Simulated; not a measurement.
{"formula": "Ba3Pt4As4", "space_group": "Immm", "property": "Bader charges", "method": {"name": "r²SCAN, with Bader's analysis of the density", "program": "our DFT code", "known_error": "In our tests on over 100 crystals, our DFT code's and VASP's mean charges of an element differed by 0.01 e in the median, and by about 0.3 e at most, in perchlorates, where our DFT code's match a calculation with all the electrons."}, "notes": ["Sites are numbered by element in the order of the structure's list, and are given only where an element's atoms differ by 0.05 e or more.", "A Bader charge is not an oxidation state: in a salt it's usually smaller, and in an alloy it also counts how the atoms share the space.", "Our own script averages the atoms' charges, and gives any maximum of the density on a bond between two like atoms of a non-metal or metalloid to those atoms.", "Electrons between the atoms, as in an electride, count as an atom's unless the density has a maximum there.", "The values leave out spin–orbit coupling."], "values": {"mean_charges_e": {"Ba": 1.34, "Pt": -0.74, "As": -0.26}, "charges_of_unlike_sites_e": {"Pt1": -0.83, "Pt2": -0.66, "As1": 0.0, "As2": -0.53}, "mean_basin_volumes_Å3": {"Ba": 25.2, "Pt": 25.2, "As": 21.7}}, "structure": {"cell": {"a": 4.503, "b": 4.713, "c": 24.794}, "sites": [["Ba", "2a", 0, 0, 0], ["Ba", "4j", 0.5, 0, 0.1483], ["Pt", "4i", 0, 0, 0.4441], ["Pt", "4j", 0.5, 0, 0.2941], ["As", "4i", 0, 0, 0.2487], ["As", "4j", 0.5, 0, 0.4007]], "relaxed_in": "r²SCAN", "starting_structure": "a calculated one from the Alexandria database"}, "ground_state": {"method": "r²SCAN", "program": "our DFT code", "energy_above_hull_meV_per_atom": 56, "magnetic_order": "none"}, "run_times": {"this_property": ["Our DFT code, r²SCAN single point with Bader charges (11 atoms, 432 k-points): 16 s on 16 vCPUs (AMD EPYC)."]}}